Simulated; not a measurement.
{"formula": "Cu2MnS3", "space_group": "Fdd2", "property": "magnetic moments under pressure", "method": {"name": "r²SCAN, from cells of slightly less and more volume with the shape and atoms relaxed, at 0 K", "program": "dft", "known_error": "In our tests of r²SCAN on three strongly magnetic metals, the net moment's fall with pressure was within 12% of the measured one in two of them, but three times too small in YFe₂, and in 29 crystals whose d ln m/d ln V was 1 or more, another meta-GGA found no magnetic order in half, and typically differed by a factor of two in the rest."}, "notes": ["The remaining notes are on the crystal's structure and ground state.", "Without a U, r²SCAN can turn an insulating sulfide or selenide with moments into a metal, as r²SCAN did GaV₄S₈ in our tests, though most such metals had no gap in HSE06 either.", "r²SCAN can give a metal moments that are too large, or that the real one lacks, and can choose the wrong order."], "values": {"log_moment_slope_with_log_volume": 0.98, "hydrostatic_bulk_modulus_GPa": 77.1}, "structure": {"cell": {"a": 7.442, "b": 22.274, "c": 10.544}, "sites": [["Cu", "8a", 0, 0, 0], ["Cu", "8a", 0, 0, 0.4983], ["Cu", "16b", 0.0039, 0.1669, 0.4967], ["Mn", "16b", 0.004, 0.3321, 0.4978], ["S", "16b", -0.0046, 0.4178, 0.372], ["S", "16b", 0.0004, 0.2508, 0.8711], ["S", "16b", -0.0018, 0.0832, 0.3747]], "relaxed_in": "r²SCAN", "starting_structure": "a calculated one from the Alexandria database"}, "ground_state": {"method": "r²SCAN", "program": "dft", "energy_above_hull_meV_per_atom": 16, "magnetic_order": "ferrimagnetic"}, "notes_on_the_results": {"notes": ["With 2% less and more volume (steps of 0.02 in ln V), and the shape and atoms relaxed, in the same magnetic order, the pressure changes by +1.61 and −1.48 GPa, which is a bulk modulus of 77.1 GPa. Each 1% of volume changes a by 0.32%, b by 0.35% and c by 0.32%.", "The integral of the spin density's size, which is 0.88 μB per atom, changes by −2.01% when squeezed and by +1.92% when stretched, so d ln m/d ln V is 0.98. The net moment doesn't change."]}, "run_times": {"this_property": ["r²SCAN relaxation in a fixed cell, 8 runs (24 atoms, 240 k-points, spin-polarised): from 88 s (1 step) to 2.7 min (4 steps) on 16 vCPUs (AMD EPYC), summing to 17 min."]}}